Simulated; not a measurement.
{"formula": "SmPtF7", "space_group": "P2_1/c", "property": "relaxed structure and formation energy", "method": {"name": "r²SCAN", "program": "our DFT code", "known_error": "On compounds of trivalent lanthanides with 4f in the core in our tests, it missed measured volumes by 1.5% and five formation enthalpies by 0.1 eV per atom on average. Its competing phases and elements may have used one too. Put on one zero, their energies agreed within 0.13 meV per atom in nine of ten, but about one magnetic run in fifty ended in another state."}, "notes": ["A learned potential took the relaxation's first steps, and DFT finished it. No distortion of lower symmetry was looked for, except any that an order of spins or orbitals brings, so the crystal may be unstable against one.", "The values with spin–orbit coupling rest on a further run, with no atom moved. All the others leave it out.", "The hull is built from a list of measured and predicted phases of these elements, in the same method. Most of those were relaxed by a learned potential and then loosely by DFT, which in a few left the potential's cell as it was.", "A label such as F1 counts that element's sites, in the structure's order.", "The formation energy is relative to rhombohedral Sm, fcc Pt and F₂ molecules.", "Our list of phases has no other structure of this formula, so none was compared.", "Sm is calculated as trivalent, with its 4f electrons held in the core, so their moment and levels are left out. Its PAW file is pslibrary's, regenerated with an added f projector that was set by agreement with VASP.", "Holding 4f in the core leaves false steps in formation energy from one lanthanide to the next. The energy above the hull mostly cancels these steps. A frozen 4f shell overstates the lanthanides' contraction. In our r²SCAN tests against measured cells, insulators' volumes were typically 2% too large with Pr or Nd and 1 to 2% too small with Dy to Tm, against 0.5% too large with Y, La or Lu. Sm's empty 4f level may really lie below the conduction band, and narrow the gap.", "The gap in r²SCAN is usually too narrow, unless a real 4f level lies inside it.", "With spin–orbit coupling a gap in r²SCAN is usually too narrow, so it needn't be nearer the real one than the gap without.", "Its values with spin–orbit coupling are our DFT code's without it, plus the changes that VASP finds in r²SCAN, since our DFT code can't add it with our PAW files that hold 4f electrons in the core."], "structure": {"cell": {"a": 8.976, "b": 5.51, "c": 12.068, "beta": 118.13}, "sites": [["Sm", "4e", 0.1878, 0.2389, 0.2639], ["Pt", "4e", 0.2724, 0.7434, 0.0421], ["F", "4e", 0.0279, 0.744, 0.9502], ["F", "4e", 0.0364, 0.602, 0.7306], ["F", "4e", 0.2582, 0.5586, 0.1734], ["F", "4e", 0.2737, 0.037, 0.1308], ["F", "4e", 0.2782, 0.0565, 0.4597], ["F", "4e", 0.2916, 0.5668, 0.4141], ["F", "4e", 0.4834, 0.2316, 0.362]], "relaxed_in": "r²SCAN", "before_relaxation": {"source": "a calculated one from the Materials Project", "space_group": "P2_1/c", "cell": {"a": 8.975, "b": 5.507, "c": 12.063, "beta": 118.11}, "sites": [["Sm", "4e", 0.1877, 0.2389, 0.2643], ["Pt", "4e", 0.2724, 0.7442, 0.0425], ["F", "4e", 0.027, 0.7429, 0.9499], ["F", "4e", 0.0375, 0.6036, 0.7306], ["F", "4e", 0.2579, 0.561, 0.1747], ["F", "4e", 0.2732, 0.0404, 0.1304], ["F", "4e", 0.2795, 0.0577, 0.4607], ["F", "4e", 0.292, 0.5668, 0.4136], ["F", "4e", 0.4827, 0.2333, 0.3608]]}}, "values": {"formation_energy_eV_per_atom": -2.849, "energy_above_hull_meV_per_atom": 0, "band_gap_eV": 3.01, "gap_is_direct": true, "least_direct_gap_eV": 3.01, "density_g_per_cm3": 6.04, "volume_Å3_per_atom": 14.62, "magnetic_order_without_4f_moments": "none", "formation_energy_with_spin_orbit_eV_per_atom": -2.854, "band_gap_with_spin_orbit_eV": 2.8, "least_direct_gap_with_spin_orbit_eV": 2.8, "dimensions_of_bonding": 3, "is_polar": false, "nearest_neighbours_Å": {"Pt–F": 1.94, "Sm–F": 2.22}, "neighbours": {"Sm": "8 F at 2.22 to 2.41 Å", "Pt": "6 F at 1.94 Å [PtF₆ octahedron]", "F1, F3, F4, F5, F6 and F7": "1 Pt at 1.94 Å and 1 Sm at 2.31 to 2.41 Å", "F2": "2 Sm at 2.22 and 2.24 Å (144° apart)"}, "lowest_mixture_of_other_formulas": [{"formula": "PtF4", "space_group": "Fdd2", "share_of_atoms": 0.556, "formation_energy_eV_per_atom": -1.44, "structure_is_from": "the Materials Project"}, {"formula": "SmF3", "space_group": "Pnma", "share_of_atoms": 0.444, "formation_energy_eV_per_atom": -4.491, "structure_is_from": "the Materials Project"}], "energy_above_that_mixture_meV_per_atom": -53}, "notes_on_the_results": {"notes": ["Through its 8 F, Sm shares corners with 2 Sm and 6 Pt. Through its 6 F, Pt shares corners with 6 Sm.", "The relaxed crystal is itself among the listed phases, one from the Materials Project, and the Materials Project or the COD lists a sample in its space group.", "No moments survive from a start with parallel spins.", "The band gap is direct, at Γ. The valence bands are as high at a point near k = (0.46, 0.39, 0.1), to within 0.01 eV. Here k is in the reciprocal axes of the conventional cell.", "In VASP's r²SCAN, the gap with spin–orbit coupling is 2.79 eV, against 3.00 eV without it. Its band edges weren't searched for again with spin–orbit coupling, so its gap with that may be too wide."]}, "run_times": {"relaxation_and_ground_state": ["The learned potential PET-OMat, first guess at the structure, which DFT may not use (36 atoms): 16 s on 4 vCPUs (AMD EPYC).", "Our DFT code, r²SCAN single point, 2 runs (36 atoms): 19 s (24 k-points, spin-polarised) and 20 s (80 k-points) on 16 vCPUs (AMD EPYC).", "Our DFT code, r²SCAN relaxation (36 atoms, 24 k-points, 5 steps): 15 s on 16 vCPUs (AMD EPYC).", "Our DFT code, r²SCAN single point with band energies, 3 runs (36 atoms, 24 k-points): from 13 s (bands at 8 k-points) to 29 s (bands at 55 k-points) on 16 vCPUs (AMD EPYC), summing to 59 s."]}}